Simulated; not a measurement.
{"formula": "C7H5Cl2FN2O3", "space_group": "P-1", "property": "Bader charges", "method": {"name": "r²SCAN+rVV10, with Bader's analysis of the density", "program": "our DFT code", "known_error": "In our tests on over 100 crystals, our DFT code's and VASP's mean charges of an element differed by 0.01 e in the median, and by about 0.3 e at most, in perchlorates, where our DFT code's match a calculation with all the electrons."}, "notes": ["Sites are numbered by element in the order of the structure's list, and are given only where an element's atoms differ by 0.05 e or more.", "A Bader charge is not an oxidation state: in a salt it's usually smaller, and in an alloy it also counts how the atoms share the space.", "Our own script averages the atoms' charges, and gives any maximum of the density on a bond between two like atoms of a non-metal or metalloid to those atoms.", "The remaining notes are on the crystal's structure and ground state.", "In a crystal of molecules, the gap in r²SCAN+rVV10 was typically 35 to 45% narrower than by G₀W₀ in our tests."], "structure": {"cell": {"a": 6.928, "b": 7.521, "c": 8.856, "alpha": 87.72, "beta": 80.5, "gamma": 72.69}, "sites": [["C", "2i", 0.0615, 0.2612, 0.3807], ["C", "2i", 0.1653, 0.4236, 0.1638], ["C", "2i", 0.1769, 0.5909, 0.0957], ["C", "2i", 0.2607, 0.1438, 0.4254], ["C", "2i", 0.2692, 0.592, 0.9424], ["C", "2i", 0.3207, 0.2631, 0.9459], ["C", "2i", 0.3412, 0.4184, 0.8651], ["H", "2i", 0.0079, 0.1798, 0.3066], ["H", "2i", 0.0513, 0.6998, 0.5155], ["H", "2i", 0.2526, 0.8653, 0.9359], ["H", "2i", 0.3924, 0.7399, 0.7769], ["H", "2i", 0.3745, 0.9287, 0.5387], ["O", "2i", 0.0772, 0.4305, 0.3116], ["O", "2i", 0.2402, -0.0014, 0.5053], ["O", "2i", 0.4223, 0.1829, 0.3928], ["N", "2i", 0.2363, 0.2612, 0.0898], ["N", "2i", 0.284, 0.75, 0.8707], ["Cl", "2i", 0.0788, 0.7982, 0.1966], ["Cl", "2i", 0.4461, 0.4064, 0.6745], ["F", "2i", 0.3924, 0.0975, 0.8743]], "relaxed_in": "r²SCAN+rVV10", "starting_structure": "a measured one from the Crystallography Open Database"}, "values": {"mean_charges_e": {"C": 0.79, "H": 0.37, "O": -1.21, "N": -1.3, "Cl": -0.21, "F": -0.69}, "charges_of_unlike_sites_e": {"C1": 0.49, "C2": 1.23, "C3": 0.12, "C4": 1.7, "C5": 0.61, "C6": 1.23, "C7": 0.15, "H1": 0.12, "H2": 0.12, "H3": 0.46, "H4": 0.48, "H5": 0.66, "O1": -1.16, "O2": -1.23, "O3": -1.26, "N1": -1.33, "N2": -1.27}, "mean_basin_volumes_Å3": {"C": 7.0, "H": 3.8, "O": 15.5, "N": 15.3, "Cl": 28.5, "F": 15.1}}, "ground_state": {"method": "r²SCAN+rVV10", "program": "our DFT code", "energy_above_hull_meV_per_atom": 223, "magnetic_order": "none"}, "run_times": {"this_property": ["Our DFT code, r²SCAN+rVV10 single point with Bader charges (40 atoms, 100 k-points): 32 s on 16 vCPUs (AMD EPYC)."]}}